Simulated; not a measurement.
{"formula": "Co2FeSn", "space_group": "Fm-3m", "property": "optical response and colour of a metal", "method": {"name": "r²SCAN", "program": "dft", "known_error": "In our tests on 21 metals, its reflectance near 633 nm missed the measured one by 4 percentage points in the median, but by 19 to 28 in copper, TiN and AuAl₂, and in an earlier test by 38 in VN."}, "notes": ["The spectrum is that of independent particles, without local fields or spin–orbit coupling. The free electrons' damping isn't calculated, but taken as 0.1 eV. The transitions between bands are smeared by 0.1 eV, and their lifetimes, which would smooth peaks and dips, are left out.", "A reflectance is a flat surface's at normal incidence, and the colour is that of its mirror reflection in daylight. They and ε are means over polarisations. The film is free-standing and has that mean ε, and the sunlight is AM1.5G. The sphere is far smaller than the wavelength, and a value for a range is a mean over photon energy.", "These are the figures of the magnetic order that is given, and can change much with that order. The plasma energy and colour can be far off if the moments are false.", "The lowest plasmon is taken as the first energy at which ε₁ rises through zero with an ε₂ under 2, or under 5 if that zero is sharp. The strongest peak of energy loss can lie far higher.", "The remaining notes are on the crystal's structure and ground state.", "r²SCAN puts the magnetic metals Cr, Fe and Co too low in energy beside many of their compounds, so one that has been made can seem unstable, most of all where that element is among its competing phases. r²SCAN puts grey tin, the reference for Sn, about 0.1 eV per atom too far below white tin, the metal (against the real difference in Mehl et al., arXiv:2010.07168). So a metal's formation energy can be about 0.1 eV too high for each Sn atom, as our fit to measured intermetallics also finds, with a wide scatter. That changes its energy above the hull only where elemental Sn is a competing phase.", "r²SCAN can give a metal moments that are too large, or that the real one lacks, and can choose the wrong order."], "structure": {"cell": {"a": 5.961}, "sites": [["Co", "8c", 0.25, 0.25, 0.25], ["Fe", "4a", 0, 0, 0], ["Sn", "4b", 0.5, 0.5, 0.5]], "relaxed_in": "r²SCAN", "starting_structure": "a calculated one from the Alexandria database"}, "values": {"unscreened_plasma_energy_of_free_electrons_eV": 6.06, "lowest_plasmon_eV": 1.14, "interband_onset_eV": null, "width_of_clear_window_above_plasmon_eV": 0.07, "reflectance_percent": {"450 nm": 45, "550 nm": 64, "633 nm": 64, "650 nm": 63}, "permittivity_at_633_nm": {"ε1": -7.2, "ε2": 30}, "interband_ε2": {"0.5 eV": 2.7, "0.75 eV": 0.77, "1 eV": 0.37, "1.25 eV": 2.5, "1.5 eV": 34, "2 eV": 27, "3 eV": 13, "5 eV": 7.0}, "plasmonic_quality_−ε1/ε2_at_633_nm": 0.24, "colour_CIELAB": {"L*": 82, "a*": 2, "b*": 15, "C*": 15}, "sunlight_absorbed_by_an_opaque_piece_percent": 41, "daylight_through_a_10_nm_film_percent": 27, "absorption_of_a_small_sphere_in_water_um2_per_um3": {"400 to 700 nm": 18, "700 to 1350 nm": 6.5}, "mean_interband_ε2_from_800_to_2500_nm": 6.6}, "ground_state": {"method": "r²SCAN", "program": "dft", "energy_above_hull_meV_per_atom": 59, "magnetic_order": "ferromagnetic"}, "notes_on_the_results": {"notes": ["With the transitions between bands, the lowest plasmon lies at 1.14 eV, where the mean ε₁ rises through zero and ε₂, with the free electrons' part, is 2.8. With such a loss a zero counts only if its width is under a fifth of its energy, and this one's width is 0.06 eV, which depends on the assumed damping.", "Up to 8 eV, the mean ε₂ of the transitions between bands has local peaks of 34 at 1.6 eV, 13 at 2.9 eV and 9.7 at 7.7 eV. It is already over 1 at 0.3 eV, the lowest energy that is looked at, so no onset is given. But it falls under 1 higher up. Counting only energies below 5 eV, it stays there longest from 0.69 eV, and that stretch ends at 1.21 eV. It stays under 1 from the plasmon up to 1.21 eV, which is a clear window of 0.07 eV, less than the transitions are smeared by.", "Between 0.5 and 5 eV, a small sphere of it in water absorbs with its most prominent peak at 1.10 eV, where its cross-section for each volume is 39 μm² per μm³ and ε is −3.4 + 3.1i. By 5 eV that cross-section has risen further, to 53. The sphere's plasmon needs ε₁ near −3.5 and a small ε₂."]}, "run_times": {"this_property": ["r²SCAN single point with independent-particle optics (4 atoms, 16×16×16 k-mesh, 33 empty bands, spin-polarised): 5.1 min on 4 vCPUs (AMD EPYC)."]}}